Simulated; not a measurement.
{"material": "amorphous Ta₀.₈Si₀.₂O₁.₄₆N₀.₆₃ on GaN", "family": "amorphous insulators on GaN and silicon carbide", "design": {"channel": "GaN", "host": "Ta", "guest": "Si", "share": 0.2, "nitrogen": 0.3}, "what": "one periodic stack of amorphous Ta₀.₈Si₀.₂O₁.₄₆N₀.₆₃ and GaN(0001), with two interfaces", "formula": "Ga120Ta28H18N144O57Si7", "method": "Quenched from the melt with the learned potential PET-MAD, and partly relaxed in r²SCAN with the channel's inner planes held. The barriers use this stack's line-up, HSE06 edges for the channel, and dielectric-dependent PBE0 edges for the vibrating glass. The channel is two mirrored halves, whose backs are capped with hydrogen and face each other across a gap.", "check_against_measurements": {"summary": "Barriers for holes were compared with 18 photoemission values from three groups, mostly of simple oxides on GaN. A change of insulator within one group's values was 0.63 eV off, against 1.03 eV for predicting no change, but among the metal oxides alone it was hardly better than predicting no change. Barriers for electrons failed the same check (1.6 eV off, no better than no change), and oxynitrides, the interface's own dipole and the other properties are unchecked.", "properties": {"barrier for holes": {"bar": "missed, with an error in a change of 0.63 eV, where 0.5 was allowed and predicting no change gives 1.03", "least_change_taken_as_resolved": "0.65 eV"}}, "failed": {"barrier for electrons": "an error in a change of 1.63 eV, against a bar of 0.50 and 1.60 for predicting no change"}}, "known_limit": "Against 12 measured cases on GaN and SiC, ten of this method's conduction edges were within about 0.8 eV, as often high as low. MgO's was about 3 eV too low, and that of an oxide of Al and Ti 1.5 eV too high. So a change in the barrier for electrons between insulators was no better than predicting none.", "caveats": ["By our own rule, a cell is partly crystallised if its cations' strongest Bragg peak is over half a perfect crystal's. Glassy ones have 0.15 to 0.4 of it, and some lie between.", "The hybrid's gaps of these glasses can miss those of real films by about 2 eV either way. Silica's is 9.9 eV against a measured 8.9 (Afanas'ev and Stesmans, 2000), and MgO's barriers on GaN are 2.3 eV for holes and 0.1 for electrons, against a measured 1.2 and 2.8 (Supardan and colleagues, 2019)."], "against_photoemission": "This very pair wasn't compared. In the check's Ta₂O₅ on GaN, the insulator's conduction edge over the channel's valence edge is 0.78 eV above one group's measured value, and the barrier for holes is 0.44 eV above one group's measured value. Nitrogen moves the valence edge, and this design may miss by another amount.", "quench_ps": 13.8, "partly_crystallised": false, "strongest_bragg_peak_of_the_cations": 0.213, "barriers_ev": {"electrons": 1.193, "holes": -0.217}, "r2scan_gap_at_one_k_point_ev": 1.354, "largest_force_left_ev_angstrom": 0.045, "structure_from_learned_potential": {"lattice_angstrom": [[9.567, 5.524, 0.0], [-9.567, 5.524, 0.0], [0.0, 0.0, 46.098]], "sites_fractional": [["Ga", 0.9977, 0.4973, 0.6102], ["Ga", 0.17, 0.8319, 0.6122], ["Ga", 0.0017, 0.0014, 0.6085], ["Ga", 0.164, 0.3364, 0.6081], ["Ga", 0.3305, 0.6669, 0.607], ["Ga", 0.3369, 0.1682, 0.608], ["Ga", 0.4917, 0.5009, 0.6102], ["Ga", 0.6722, 0.8288, 0.6109], ["Ga", 0.5054, 0.0009, 0.6086], ["Ga", 0.6655, 0.3334, 0.6057], ["Ga", 0.8306, 0.6613, 0.6086], ["Ga", 0.8344, 0.1646, 0.6049], ["N", 0.1613, 0.666, 0.5952], ["N", 0.3349, 0.9985, 0.5952], ["N", 0.1688, 0.17, 0.5951], ["N", 0.3297, 0.5007, 0.5936], ["N", 0.5057, 0.8324, 0.5958], ["N", 0.498, 0.3373, 0.5948], ["N", 0.6638, 0.6607, 0.5954], ["N", 0.8332, 0.994, 0.5943], ["N", 0.6672, 0.1665, 0.5935], ["N", 0.8341, 0.4997, 0.5943], ["N", 0.0006, 0.8304, 0.5967], ["N", 0.9994, 0.3357, 0.5932], ["Ga", 0.1652, 0.6667, 0.5528], ["Ga", 0.333, 0.999, 0.5528], ["Ga", 0.167, 0.1675, 0.5525], ["Ga", 0.3331, 0.4999, 0.5519], ["Ga", 0.5016, 0.8333, 0.5529], ["Ga", 0.4991, 0.3344, 0.5523], ["Ga", 0.6659, 0.6657, 0.5529], ["Ga", 0.833, 0.9979, 0.5521], ["Ga", 0.6663, 0.1662, 0.5515], ["Ga", 0.8344, 0.5006, 0.5521], ["Ga", 0.0007, 0.8326, 0.5533], ["Ga", 0.0008, 0.3349, 0.5517], ["N", 0.0, 0.5, 0.5384], ["N", 0.1667, 0.8333, 0.5384], ["N", 0.0, 0.0, 0.5384], ["N", 0.1667, 0.3333, 0.5384], ["N", 0.3333, 0.6667, 0.5384], ["N", 0.3333, 0.1667, 0.5384], ["N", 0.5, 0.5, 0.5384], ["N", 0.6667, 0.8333, 0.5384], ["N", 0.5, 0.0, 0.5384], ["N", 0.6667, 0.3333, 0.5384], ["N", 0.8333, 0.6667, 0.5384], ["N", 0.8333, 0.1667, 0.5384], ["Ga", 0.0, 0.5, 0.496], ["Ga", 0.1667, 0.8333, 0.496], ["Ga", 0.0, 0.0, 0.496], ["Ga", 0.1667, 0.3333, 0.496], ["Ga", 0.3333, 0.6667, 0.496], ["Ga", 0.3333, 0.1667, 0.496], ["Ga", 0.5, 0.5, 0.496], ["Ga", 0.6667, 0.8333, 0.496], ["Ga", 0.5, 0.0, 0.496], ["Ga", 0.6667, 0.3333, 0.496], ["Ga", 0.8333, 0.6667, 0.496], ["Ga", 0.8333, 0.1667, 0.496], ["N", 0.1667, 0.6667, 0.4821], ["N", 0.3333, 1.0, 0.4821], ["N", 0.1667, 0.1667, 0.4821], ["N", 0.3333, 0.5, 0.4821], ["N", 0.5, 0.8333, 0.4821], ["N", 0.5, 0.3333, 0.4821], ["N", 0.6667, 0.6667, 0.4821], ["N", 0.8333, 1.0, 0.4821], ["N", 0.6667, 0.1667, 0.4821], ["N", 0.8333, 0.5, 0.4821], ["N", 0.0, 0.8333, 0.4821], ["N", 1.0, 0.3333, 0.4821], ["Ga", 0.1667, 0.6667, 0.4396], ["Ga", 0.3333, 1.0, 0.4396], ["Ga", 0.1667, 0.1667, 0.4396], ["Ga", 0.3333, 0.5, 0.4396], ["Ga", 0.5, 0.8333, 0.4396], ["Ga", 0.5, 0.3333, 0.4396], ["Ga", 0.6667, 0.6667, 0.4396], ["Ga", 0.8333, 1.0, 0.4396], ["Ga", 0.6667, 0.1667, 0.4396], ["Ga", 0.8333, 0.5, 0.4396], ["Ga", 0.0, 0.8333, 0.4396], ["Ga", 1.0, 0.3333, 0.4396], ["N", 0.0, 0.5, 0.4257], ["N", 0.1667, 0.8333, 0.4257], ["N", 0.0, 0.0, 0.4257], ["N", 0.1667, 0.3333, 0.4257], ["N", 0.3333, 0.6667, 0.4257], ["N", 0.3333, 0.1667, 0.4257], ["N", 0.5, 0.5, 0.4257], ["N", 0.6667, 0.8333, 0.4257], ["N", 0.5, 0.0, 0.4257], ["N", 0.6667, 0.3333, 0.4257], ["N", 0.8333, 0.6667, 0.4257], ["N", 0.8333, 0.1667, 0.4257], ["Ga", 0.0, 0.5, 0.3833], ["Ga", 0.1667, 0.8333, 0.3833], ["Ga", 0.0, 0.0, 0.3833], ["Ga", 0.1667, 0.3333, 0.3833], ["Ga", 0.3333, 0.6667, 0.3833], ["Ga", 0.3333, 0.1667, 0.3833], ["Ga", 0.5, 0.5, 0.3833], ["Ga", 0.6667, 0.8333, 0.3833], ["Ga", 0.5, 0.0, 0.3833], ["Ga", 0.6667, 0.3333, 0.3833], ["Ga", 0.8333, 0.6667, 0.3833], ["Ga", 0.8333, 0.1667, 0.3833], ["N", 0.1667, 0.6667, 0.3694], ["N", 0.3333, 1.0, 0.3694], ["N", 0.1667, 0.1667, 0.3694], ["N", 0.3333, 0.5, 0.3694], ["N", 0.5, 0.8333, 0.3694], ["N", 0.5, 0.3333, 0.3694], ["N", 0.6667, 0.6667, 0.3694], ["N", 0.8333, 1.0, 0.3694], ["N", 0.6667, 0.1667, 0.3694], ["N", 0.8333, 0.5, 0.3694], ["N", 0.0, 0.8333, 0.3694], ["N", 1.0, 0.3333, 0.3694], ["H", 0.3333, 1.0, 0.3473], ["H", 0.1667, 0.1667, 0.3473], ["H", 0.3333, 0.5, 0.3473], ["H", 0.5, 0.8333, 0.3473], ["H", 0.6667, 0.6667, 0.3473], ["H", 0.6667, 0.1667, 0.3473], ["H", 0.8333, 0.5, 0.3473], ["H", 0.0, 0.8333, 0.3473], ["H", 1.0, 0.3333, 0.3473], ["Ga", 0.9995, 0.5034, 0.0013], ["Ga", 0.1683, 0.8338, 0.0054], ["Ga", 0.0023, 0.0012, 0.9991], ["Ga", 0.1632, 0.3322, 0.9999], ["Ga", 0.3297, 0.666, 0.0001], ["Ga", 0.3329, 0.1705, 0.0013], ["Ga", 0.4963, 0.502, 0.0027], ["Ga", 0.6691, 0.8373, 0.0003], ["Ga", 0.5024, 0.0012, 0.9988], ["Ga", 0.6622, 0.3348, 0.999], ["Ga", 0.8329, 0.67, 0.0014], ["Ga", 0.8304, 0.1706, 0.9981], ["N", 0.167, 0.666, 0.0161], ["N", 0.3382, 0.0048, 0.0135], ["N", 0.1645, 0.1669, 0.0142], ["N", 0.3274, 0.4991, 0.014], ["N", 0.4997, 0.8339, 0.0134], ["N", 0.4995, 0.3357, 0.0148], ["N", 0.6653, 0.6694, 0.014], ["N", 0.8372, 0.0061, 0.0124], ["N", 0.6646, 0.169, 0.0132], ["N", 0.8294, 0.5, 0.0133], ["N", 0.9998, 0.8369, 0.0156], ["N", 0.9974, 0.3336, 0.013], ["Ga", 0.167, 0.6657, 0.0575], ["Ga", 0.3355, 0.0016, 0.0566], ["Ga", 0.166, 0.1664, 0.0565], ["Ga", 0.3319, 0.4998, 0.0565], ["Ga", 0.4999, 0.8335, 0.056], ["Ga", 0.5006, 0.3334, 0.0568], ["Ga", 0.6668, 0.6675, 0.0567], ["Ga", 0.8345, 0.0015, 0.0557], ["Ga", 0.6665, 0.167, 0.0558], ["Ga", 0.8325, 0.4996, 0.0562], ["Ga", 0.9994, 0.8343, 0.0573], ["Ga", 0.9995, 0.3328, 0.0559], ["N", 0.0, 0.5, 0.0702], ["N", 0.1667, 0.8333, 0.0702], ["N", 0.0, 0.0, 0.0702], ["N", 0.1667, 0.3333, 0.0702], ["N", 0.3333, 0.6667, 0.0702], ["N", 0.3333, 0.1667, 0.0702], ["N", 0.5, 0.5, 0.0702], ["N", 0.6667, 0.8333, 0.0702], ["N", 0.5, 0.0, 0.0702], ["N", 0.6667, 0.3333, 0.0702], ["N", 0.8333, 0.6667, 0.0702], ["N", 0.8333, 0.1667, 0.0702], ["Ga", 0.0, 0.5, 0.1127], ["Ga", 0.1667, 0.8333, 0.1127], ["Ga", 0.0, 0.0, 0.1127], ["Ga", 0.1667, 0.3333, 0.1127], ["Ga", 0.3333, 0.6667, 0.1127], ["Ga", 0.3333, 0.1667, 0.1127], ["Ga", 0.5, 0.5, 0.1127], ["Ga", 0.6667, 0.8333, 0.1127], ["Ga", 0.5, 0.0, 0.1127], ["Ga", 0.6667, 0.3333, 0.1127], ["Ga", 0.8333, 0.6667, 0.1127], ["Ga", 0.8333, 0.1667, 0.1127], ["N", 0.1667, 0.6667, 0.1266], ["N", 0.3333, 1.0, 0.1266], ["N", 0.1667, 0.1667, 0.1266], ["N", 0.3333, 0.5, 0.1266], ["N", 0.5, 0.8333, 0.1266], ["N", 0.5, 0.3333, 0.1266], ["N", 0.6667, 0.6667, 0.1266], ["N", 0.8333, 1.0, 0.1266], ["N", 0.6667, 0.1667, 0.1266], ["N", 0.8333, 0.5, 0.1266], ["N", 0.0, 0.8333, 0.1266], ["N", 1.0, 0.3333, 0.1266], ["Ga", 0.1667, 0.6667, 0.169], ["Ga", 0.3333, 1.0, 0.169], ["Ga", 0.1667, 0.1667, 0.169], ["Ga", 0.3333, 0.5, 0.169], ["Ga", 0.5, 0.8333, 0.169], ["Ga", 0.5, 0.3333, 0.169], ["Ga", 0.6667, 0.6667, 0.169], ["Ga", 0.8333, 1.0, 0.169], ["Ga", 0.6667, 0.1667, 0.169], ["Ga", 0.8333, 0.5, 0.169], ["Ga", 0.0, 0.8333, 0.169], ["Ga", 1.0, 0.3333, 0.169], ["N", 0.0, 0.5, 0.1829], ["N", 0.1667, 0.8333, 0.1829], ["N", 0.0, 0.0, 0.1829], ["N", 0.1667, 0.3333, 0.1829], ["N", 0.3333, 0.6667, 0.1829], ["N", 0.3333, 0.1667, 0.1829], ["N", 0.5, 0.5, 0.1829], ["N", 0.6667, 0.8333, 0.1829], ["N", 0.5, 0.0, 0.1829], ["N", 0.6667, 0.3333, 0.1829], ["N", 0.8333, 0.6667, 0.1829], ["N", 0.8333, 0.1667, 0.1829], ["Ga", 0.0, 0.5, 0.2254], ["Ga", 0.1667, 0.8333, 0.2254], ["Ga", 0.0, 0.0, 0.2254], ["Ga", 0.1667, 0.3333, 0.2254], ["Ga", 0.3333, 0.6667, 0.2254], ["Ga", 0.3333, 0.1667, 0.2254], ["Ga", 0.5, 0.5, 0.2254], ["Ga", 0.6667, 0.8333, 0.2254], ["Ga", 0.5, 0.0, 0.2254], ["Ga", 0.6667, 0.3333, 0.2254], ["Ga", 0.8333, 0.6667, 0.2254], ["Ga", 0.8333, 0.1667, 0.2254], ["N", 0.1667, 0.6667, 0.2392], ["N", 0.3333, 1.0, 0.2392], ["N", 0.1667, 0.1667, 0.2392], ["N", 0.3333, 0.5, 0.2392], ["N", 0.5, 0.8333, 0.2392], ["N", 0.5, 0.3333, 0.2392], ["N", 0.6667, 0.6667, 0.2392], ["N", 0.8333, 1.0, 0.2392], ["N", 0.6667, 0.1667, 0.2392], ["N", 0.8333, 0.5, 0.2392], ["N", 0.0, 0.8333, 0.2392], ["N", 1.0, 0.3333, 0.2392], ["H", 0.3333, 1.0, 0.2614], ["H", 0.1667, 0.1667, 0.2614], ["H", 0.3333, 0.5, 0.2614], ["H", 0.5, 0.8333, 0.2614], ["H", 0.6667, 0.6667, 0.2614], ["H", 0.6667, 0.1667, 0.2614], ["H", 0.8333, 0.5, 0.2614], ["H", 0.0, 0.8333, 0.2614], ["H", 1.0, 0.3333, 0.2614], ["O", 0.5963, 0.5139, 0.9092], ["Ta", 0.6109, 0.3165, 0.7682], ["Ta", 0.9609, 0.2921, 0.6718], ["Ta", 0.503, 0.378, 0.9373], ["Ta", 0.8581, 0.0207, 0.7271], ["O", 0.1477, 0.8193, 0.9657], ["N", 0.631, 0.324, 0.9564], ["O", 0.058, 0.1277, 0.7487], ["O", 0.9779, 0.4738, 0.7901], ["O", 0.5677, 0.3368, 0.6949], ["O", 0.9346, 0.0544, 0.8475], ["O", 0.2579, 0.4243, 0.7574], ["O", 0.7897, 0.1009, 0.753], ["O", 0.4924, 0.2504, 0.8558], ["O", 0.5228, 0.997, 0.9571], ["Ta", 0.2671, 0.5025, 0.8414], ["O", 0.6627, 0.6132, 0.6956], ["N", 0.3236, 0.3956, 0.7022], ["Ta", 0.4605, 0.8229, 0.9361], ["O", 0.9421, 0.2731, 0.8713], ["O", 0.2102, 0.0785, 0.7064], ["N", 0.2012, 0.3115, 0.84], ["O", 0.4515, 0.9377, 0.8115], ["Ta", 0.1652, 0.1704, 0.9371], ["Ta", 0.3107, 0.5269, 0.673], ["O", 0.0469, 0.0139, 0.6475], ["O", 0.7152, 0.8096, 0.6493], ["N", 0.911, 0.5743, 0.7109], ["N", 0.4196, 0.0186, 0.7001], ["Ta", 0.0077, 0.8075, 0.8831], ["Si", 0.7648, 0.7295, 0.6706], ["O", 0.0757, 0.5353, 0.9049], ["O", 0.4984, 0.6208, 0.7374], ["Si", 0.0762, 0.1799, 0.8221], ["O", 0.1434, 0.2958, 0.959], ["N", 0.8648, 0.869, 0.7479], ["Ta", 0.3435, 0.6201, 0.7669], ["N", 0.0307, 0.9888, 0.9552], ["Ta", 0.7591, 0.8795, 0.9222], ["O", 0.3107, 0.6782, 0.6464], ["Ta", 0.5019, 0.4387, 0.7185], ["N", 0.3218, 0.6787, 0.9588], ["Ta", 0.3445, 0.08, 0.7363], ["N", 0.3461, 0.5985, 0.8067], ["O", 0.021, 0.5317, 0.9622], ["O", 0.6914, 0.7959, 0.8494], ["Ta", 0.3799, 0.1324, 0.8848], ["O", 0.6697, 0.5226, 0.7471], ["Ta", 0.025, 0.9313, 0.7746], ["O", 0.8716, 0.1628, 0.643], ["Ta", 0.1455, 0.6577, 0.9355], ["O", 0.4453, 0.5201, 0.6484], ["O", 0.511, 0.105, 0.7594], ["Ta", 0.8864, 0.2844, 0.7787], ["O", 0.1534, 0.3717, 0.6474], ["O", 0.7174, 0.9582, 0.8056], ["O", 0.3294, 0.1996, 0.9614], ["O", 0.8039, 0.1893, 0.9585], ["Si", 0.5248, 0.7733, 0.7235], ["O", 0.6406, 0.5256, 0.8534], ["O", 0.6781, 0.8894, 0.7111], ["N", 0.9644, 0.7123, 0.7625], ["Ta", 0.5748, 0.9866, 0.7842], ["Ta", 0.8227, 0.4707, 0.6745], ["N", 0.5752, 0.7722, 0.9092], ["Si", 0.6305, 0.3845, 0.8392], ["O", 0.7963, 0.381, 0.7531], ["N", 0.2052, 0.8582, 0.6547], ["N", 0.9754, 0.1652, 0.699], ["O", 0.9787, 0.2223, 0.8036], ["Ta", 0.3775, 0.864, 0.6722], ["N", 0.3424, 0.2454, 0.9097], ["Ta", 0.9931, 0.5625, 0.7514], ["O", 0.1969, 0.9773, 0.8764], ["Ta", 0.8303, 0.6883, 0.7302], ["O", 0.8036, 0.346, 0.9071], ["N", 0.5287, 0.0116, 0.6498], ["N", 0.9614, 0.4758, 0.6514], ["O", 0.1261, 0.4441, 0.6958], ["O", 0.8928, 0.8509, 0.8102], ["Si", 0.013, 0.8243, 0.9511], ["O", 0.1149, 0.0822, 0.804], ["O", 0.6804, 0.8635, 0.9604], ["O", 0.0604, 0.1442, 0.9011], ["Si", 0.9367, 0.1325, 0.8802], ["O", 0.6524, 0.3303, 0.6455], ["Ta", 0.9395, 0.4466, 0.8722], ["O", 0.3496, 0.1634, 0.6488], ["O", 0.1909, 0.6403, 0.7535], ["O", 0.8577, 0.7139, 0.9623], ["N", 0.4888, 0.825, 0.7564], ["O", 0.5162, 0.1182, 0.9066], ["Ta", 0.1389, 0.3069, 0.7269], ["O", 0.4815, 0.4922, 0.9627], ["O", 0.9621, 0.6422, 0.866], ["N", 0.7727, 0.27, 0.6877], ["Ta", 0.6865, 0.2149, 0.9331], ["O", 0.8925, 0.8186, 0.6934], ["N", 0.0458, 0.7638, 0.9194], ["Ta", 0.6104, 0.6458, 0.8771], ["O", 0.7024, 0.2006, 0.7943], ["O", 0.1057, 0.5172, 0.8491], ["Si", 0.7965, 0.9025, 0.8254], ["O", 0.322, 0.8115, 0.9125], ["O", 0.808, 0.6287, 0.6504], ["Ta", 0.5796, 0.1815, 0.6755], ["O", 0.0066, 0.3561, 0.7438], ["N", 0.4043, 0.7218, 0.696], ["O", 0.7988, 0.0462, 0.9013], ["N", 0.8346, 0.7985, 0.896], ["O", 0.7727, 0.3845, 0.8499], ["N", 0.4326, 0.2821, 0.7458], ["Ta", 0.1928, 0.0204, 0.6678], ["N", 0.5981, 0.3743, 0.8042], ["O", 0.4197, 0.5741, 0.869], ["N", 0.2009, 0.9641, 0.7609]]}, "structure_after_r2scan": {"lattice_angstrom": [[9.567, 5.524, 0.0], [-9.567, 5.524, 0.0], [0.0, 0.0, 46.098]], "sites_fractional": [["Ga", 0.9986, 0.4973, 0.6097], ["Ga", 0.1704, 0.8316, 0.6121], ["Ga", 0.0034, 0.0012, 0.6089], ["Ga", 0.1647, 0.3365, 0.6081], ["Ga", 0.3312, 0.6668, 0.6071], ["Ga", 0.3371, 0.1674, 0.6083], ["Ga", 0.4925, 0.5005, 0.61], ["Ga", 0.6728, 0.8284, 0.6113], ["Ga", 0.5054, 0.0006, 0.6091], ["Ga", 0.6657, 0.3339, 0.6063], ["Ga", 0.8315, 0.6621, 0.6086], ["Ga", 0.8351, 0.1643, 0.6046], ["N", 0.1627, 0.666, 0.595], ["N", 0.3355, 0.9984, 0.5951], ["N", 0.1697, 0.17, 0.5952], ["N", 0.3305, 0.501, 0.5936], ["N", 0.5066, 0.8327, 0.596], ["N", 0.4984, 0.3366, 0.5949], ["N", 0.6645, 0.661, 0.5953], ["N", 0.8343, 0.9934, 0.5945], ["N", 0.6674, 0.1671, 0.5938], ["N", 0.8338, 0.4996, 0.5943], ["N", 0.0014, 0.8305, 0.5965], ["N", 0.0001, 0.3355, 0.593], ["Ga", 0.1654, 0.6668, 0.5528], ["Ga", 0.3332, 0.9991, 0.5529], ["Ga", 0.1672, 0.1676, 0.5527], ["Ga", 0.333, 0.5, 0.552], ["Ga", 0.5018, 0.8335, 0.5531], ["Ga", 0.4991, 0.3343, 0.5525], ["Ga", 0.666, 0.6658, 0.553], ["Ga", 0.8332, 0.9976, 0.5523], ["Ga", 0.6661, 0.1663, 0.5518], ["Ga", 0.8342, 0.5005, 0.5523], ["Ga", 0.0008, 0.8326, 0.5534], ["Ga", 0.001, 0.335, 0.5517], ["N", 0.0, 0.5, 0.5384], ["N", 0.1667, 0.8333, 0.5384], ["N", 0.0, 0.0, 0.5384], ["N", 0.1667, 0.3333, 0.5384], ["N", 0.3333, 0.6667, 0.5384], ["N", 0.3333, 0.1667, 0.5384], ["N", 0.5, 0.5, 0.5384], ["N", 0.6667, 0.8333, 0.5384], ["N", 0.5, 0.0, 0.5384], ["N", 0.6667, 0.3333, 0.5384], ["N", 0.8333, 0.6667, 0.5384], ["N", 0.8333, 0.1667, 0.5384], ["Ga", 0.0, 0.5, 0.496], ["Ga", 0.1667, 0.8333, 0.496], ["Ga", 0.0, 0.0, 0.496], ["Ga", 0.1667, 0.3333, 0.496], ["Ga", 0.3333, 0.6667, 0.496], ["Ga", 0.3333, 0.1667, 0.496], ["Ga", 0.5, 0.5, 0.496], ["Ga", 0.6667, 0.8333, 0.496], ["Ga", 0.5, 0.0, 0.496], ["Ga", 0.6667, 0.3333, 0.496], ["Ga", 0.8333, 0.6667, 0.496], ["Ga", 0.8333, 0.1667, 0.496], ["N", 0.1667, 0.6667, 0.4821], ["N", 0.3333, 1.0, 0.4821], ["N", 0.1667, 0.1667, 0.4821], ["N", 0.3333, 0.5, 0.4821], ["N", 0.5, 0.8333, 0.4821], ["N", 0.5, 0.3333, 0.4821], ["N", 0.6667, 0.6667, 0.4821], ["N", 0.8333, 1.0, 0.4821], ["N", 0.6667, 0.1667, 0.4821], ["N", 0.8333, 0.5, 0.4821], ["N", 0.0, 0.8333, 0.4821], ["N", 1.0, 0.3333, 0.4821], ["Ga", 0.1667, 0.6667, 0.4396], ["Ga", 0.3333, 1.0, 0.4396], ["Ga", 0.1667, 0.1667, 0.4396], ["Ga", 0.3333, 0.5, 0.4396], ["Ga", 0.5, 0.8333, 0.4396], ["Ga", 0.5, 0.3333, 0.4396], ["Ga", 0.6667, 0.6667, 0.4396], ["Ga", 0.8333, 1.0, 0.4396], ["Ga", 0.6667, 0.1667, 0.4396], ["Ga", 0.8333, 0.5, 0.4396], ["Ga", 0.0, 0.8333, 0.4396], ["Ga", 1.0, 0.3333, 0.4396], ["N", 0.0, 0.5, 0.4257], ["N", 0.1667, 0.8333, 0.4257], ["N", 0.0, 0.0, 0.4257], ["N", 0.1667, 0.3333, 0.4257], ["N", 0.3333, 0.6667, 0.4257], ["N", 0.3333, 0.1667, 0.4257], ["N", 0.5, 0.5, 0.4257], ["N", 0.6667, 0.8333, 0.4257], ["N", 0.5, 0.0, 0.4257], ["N", 0.6667, 0.3333, 0.4257], ["N", 0.8333, 0.6667, 0.4257], ["N", 0.8333, 0.1667, 0.4257], ["Ga", 0.0, 0.5, 0.3833], ["Ga", 0.1667, 0.8333, 0.3833], ["Ga", 0.0, 0.0, 0.3833], ["Ga", 0.1667, 0.3333, 0.3833], ["Ga", 0.3333, 0.6667, 0.3833], ["Ga", 0.3333, 0.1667, 0.3833], ["Ga", 0.5, 0.5, 0.3833], ["Ga", 0.6667, 0.8333, 0.3833], ["Ga", 0.5, 0.0, 0.3833], ["Ga", 0.6667, 0.3333, 0.3833], ["Ga", 0.8333, 0.6667, 0.3833], ["Ga", 0.8333, 0.1667, 0.3833], ["N", 0.1667, 0.6667, 0.3694], ["N", 0.3333, 1.0, 0.3694], ["N", 0.1667, 0.1667, 0.3694], ["N", 0.3333, 0.5, 0.3694], ["N", 0.5, 0.8333, 0.3694], ["N", 0.5, 0.3333, 0.3694], ["N", 0.6667, 0.6667, 0.3694], ["N", 0.8333, 1.0, 0.3694], ["N", 0.6667, 0.1667, 0.3694], ["N", 0.8333, 0.5, 0.3694], ["N", 0.0, 0.8333, 0.3694], ["N", 1.0, 0.3333, 0.3694], ["H", 0.3333, 1.0, 0.3473], ["H", 0.1667, 0.1667, 0.3473], ["H", 0.3333, 0.5, 0.3473], ["H", 0.5, 0.8333, 0.3473], ["H", 0.6667, 0.6667, 0.3473], ["H", 0.6667, 0.1667, 0.3473], ["H", 0.8333, 0.5, 0.3473], ["H", 0.0, 0.8333, 0.3473], ["H", 1.0, 0.3333, 0.3473], ["Ga", 0.0011, 0.5036, 0.0005], ["Ga", 0.1687, 0.8329, 0.0049], ["Ga", 0.0036, 0.0001, 0.9983], ["Ga", 0.1637, 0.3316, 0.9992], ["Ga", 0.3305, 0.6654, 0.0001], ["Ga", 0.3335, 0.1702, 0.0009], ["Ga", 0.4972, 0.5008, 0.0021], ["Ga", 0.669, 0.8371, 0.0004], ["Ga", 0.5036, 0.0009, 0.9986], ["Ga", 0.6635, 0.334, 0.9988], ["Ga", 0.8335, 0.6702, 0.0005], ["Ga", 0.8315, 0.1697, 0.9981], ["N", 0.1677, 0.6659, 0.016], ["N", 0.3386, 0.0044, 0.0133], ["N", 0.1648, 0.1665, 0.014], ["N", 0.3284, 0.498, 0.0138], ["N", 0.5002, 0.8338, 0.0137], ["N", 0.5004, 0.3351, 0.0147], ["N", 0.666, 0.6688, 0.0138], ["N", 0.8384, 0.0053, 0.0124], ["N", 0.6658, 0.1685, 0.0134], ["N", 0.8309, 0.5008, 0.013], ["N", 0.0003, 0.8361, 0.0154], ["N", 0.9987, 0.3339, 0.0129], ["Ga", 0.1669, 0.6657, 0.0574], ["Ga", 0.3356, 0.0017, 0.0563], ["Ga", 0.1659, 0.1664, 0.0562], ["Ga", 0.3319, 0.4995, 0.0563], ["Ga", 0.4998, 0.8336, 0.0561], ["Ga", 0.5006, 0.3334, 0.0566], ["Ga", 0.6669, 0.6673, 0.0564], ["Ga", 0.8349, 0.0015, 0.0555], ["Ga", 0.6665, 0.1669, 0.0558], ["Ga", 0.8327, 0.4999, 0.0559], ["Ga", 0.9993, 0.8342, 0.057], ["Ga", 0.9997, 0.333, 0.0557], ["N", 0.0, 0.5, 0.0702], ["N", 0.1667, 0.8333, 0.0702], ["N", 0.0, 0.0, 0.0702], ["N", 0.1667, 0.3333, 0.0702], ["N", 0.3333, 0.6667, 0.0702], ["N", 0.3333, 0.1667, 0.0702], ["N", 0.5, 0.5, 0.0702], ["N", 0.6667, 0.8333, 0.0702], ["N", 0.5, 0.0, 0.0702], ["N", 0.6667, 0.3333, 0.0702], ["N", 0.8333, 0.6667, 0.0702], ["N", 0.8333, 0.1667, 0.0702], ["Ga", 0.0, 0.5, 0.1127], ["Ga", 0.1667, 0.8333, 0.1127], ["Ga", 0.0, 0.0, 0.1127], ["Ga", 0.1667, 0.3333, 0.1127], ["Ga", 0.3333, 0.6667, 0.1127], ["Ga", 0.3333, 0.1667, 0.1127], ["Ga", 0.5, 0.5, 0.1127], ["Ga", 0.6667, 0.8333, 0.1127], ["Ga", 0.5, 0.0, 0.1127], ["Ga", 0.6667, 0.3333, 0.1127], ["Ga", 0.8333, 0.6667, 0.1127], ["Ga", 0.8333, 0.1667, 0.1127], ["N", 0.1667, 0.6667, 0.1266], ["N", 0.3333, 1.0, 0.1266], ["N", 0.1667, 0.1667, 0.1266], ["N", 0.3333, 0.5, 0.1266], ["N", 0.5, 0.8333, 0.1266], ["N", 0.5, 0.3333, 0.1266], ["N", 0.6667, 0.6667, 0.1266], ["N", 0.8333, 1.0, 0.1266], ["N", 0.6667, 0.1667, 0.1266], ["N", 0.8333, 0.5, 0.1266], ["N", 0.0, 0.8333, 0.1266], ["N", 1.0, 0.3333, 0.1266], ["Ga", 0.1667, 0.6667, 0.169], ["Ga", 0.3333, 1.0, 0.169], ["Ga", 0.1667, 0.1667, 0.169], ["Ga", 0.3333, 0.5, 0.169], ["Ga", 0.5, 0.8333, 0.169], ["Ga", 0.5, 0.3333, 0.169], ["Ga", 0.6667, 0.6667, 0.169], ["Ga", 0.8333, 1.0, 0.169], ["Ga", 0.6667, 0.1667, 0.169], ["Ga", 0.8333, 0.5, 0.169], ["Ga", 0.0, 0.8333, 0.169], ["Ga", 1.0, 0.3333, 0.169], ["N", 0.0, 0.5, 0.1829], ["N", 0.1667, 0.8333, 0.1829], ["N", 0.0, 0.0, 0.1829], ["N", 0.1667, 0.3333, 0.1829], ["N", 0.3333, 0.6667, 0.1829], ["N", 0.3333, 0.1667, 0.1829], ["N", 0.5, 0.5, 0.1829], ["N", 0.6667, 0.8333, 0.1829], ["N", 0.5, 0.0, 0.1829], ["N", 0.6667, 0.3333, 0.1829], ["N", 0.8333, 0.6667, 0.1829], ["N", 0.8333, 0.1667, 0.1829], ["Ga", 0.0, 0.5, 0.2254], ["Ga", 0.1667, 0.8333, 0.2254], ["Ga", 0.0, 0.0, 0.2254], ["Ga", 0.1667, 0.3333, 0.2254], ["Ga", 0.3333, 0.6667, 0.2254], ["Ga", 0.3333, 0.1667, 0.2254], ["Ga", 0.5, 0.5, 0.2254], ["Ga", 0.6667, 0.8333, 0.2254], ["Ga", 0.5, 0.0, 0.2254], ["Ga", 0.6667, 0.3333, 0.2254], ["Ga", 0.8333, 0.6667, 0.2254], ["Ga", 0.8333, 0.1667, 0.2254], ["N", 0.1667, 0.6667, 0.2392], ["N", 0.3333, 1.0, 0.2392], ["N", 0.1667, 0.1667, 0.2392], ["N", 0.3333, 0.5, 0.2392], ["N", 0.5, 0.8333, 0.2392], ["N", 0.5, 0.3333, 0.2392], ["N", 0.6667, 0.6667, 0.2392], ["N", 0.8333, 1.0, 0.2392], ["N", 0.6667, 0.1667, 0.2392], ["N", 0.8333, 0.5, 0.2392], ["N", 0.0, 0.8333, 0.2392], ["N", 1.0, 0.3333, 0.2392], ["H", 0.3333, 1.0, 0.2614], ["H", 0.1667, 0.1667, 0.2614], ["H", 0.3333, 0.5, 0.2614], ["H", 0.5, 0.8333, 0.2614], ["H", 0.6667, 0.6667, 0.2614], ["H", 0.6667, 0.1667, 0.2614], ["H", 0.8333, 0.5, 0.2614], ["H", 0.0, 0.8333, 0.2614], ["H", 1.0, 0.3333, 0.2614], ["O", 0.5937, 0.4998, 0.9091], ["Ta", 0.6096, 0.3072, 0.7689], ["Ta", 0.9623, 0.2918, 0.6713], ["Ta", 0.5013, 0.3688, 0.9376], ["Ta", 0.8747, 0.0202, 0.7275], ["O", 0.1483, 0.8171, 0.9654], ["N", 0.634, 0.3214, 0.957], ["O", 0.0609, 0.1471, 0.7472], ["O", 0.9757, 0.454, 0.7906], ["O", 0.5523, 0.3228, 0.6965], ["O", 0.9209, 0.0368, 0.8483], ["O", 0.258, 0.4282, 0.7568], ["O", 0.7907, 0.092, 0.7516], ["O", 0.4944, 0.2486, 0.8563], ["O", 0.5229, 0.9941, 0.9575], ["Ta", 0.2616, 0.4829, 0.8414], ["O", 0.6683, 0.6058, 0.696], ["N", 0.3255, 0.3969, 0.7018], ["Ta", 0.4636, 0.8169, 0.937], ["O", 0.9328, 0.259, 0.8721], ["O", 0.2078, 0.0749, 0.7073], ["N", 0.194, 0.2911, 0.8396], ["O", 0.4422, 0.9223, 0.8108], ["Ta", 0.1635, 0.1696, 0.9362], ["Ta", 0.3151, 0.5281, 0.6728], ["O", 0.0533, 0.0114, 0.6475], ["O", 0.7134, 0.8068, 0.6499], ["N", 0.9163, 0.5758, 0.7119], ["N", 0.4118, 0.0125, 0.7], ["Ta", 0.0073, 0.8005, 0.8818], ["Si", 0.7648, 0.7274, 0.6711], ["O", 0.0796, 0.5315, 0.9045], ["O", 0.4992, 0.6154, 0.7388], ["Si", 0.0717, 0.1589, 0.8211], ["O", 0.1445, 0.2957, 0.9587], ["N", 0.8945, 0.8719, 0.7493], ["Ta", 0.3444, 0.6188, 0.7681], ["N", 0.0333, 0.9872, 0.9549], ["Ta", 0.7575, 0.8634, 0.9227], ["O", 0.312, 0.6775, 0.6466], ["Ta", 0.4961, 0.4303, 0.7211], ["N", 0.3214, 0.6743, 0.9592], ["Ta", 0.3359, 0.0727, 0.7374], ["N", 0.3466, 0.586, 0.8078], ["O", 0.0223, 0.5313, 0.9617], ["O", 0.6719, 0.7883, 0.8513], ["Ta", 0.378, 0.129, 0.8846], ["O", 0.6702, 0.5147, 0.747], ["Ta", 0.0137, 0.8781, 0.7792], ["O", 0.8703, 0.1638, 0.6427], ["Ta", 0.1476, 0.6563, 0.9346], ["O", 0.4473, 0.5188, 0.648], ["O", 0.5061, 0.0971, 0.7593], ["Ta", 0.8841, 0.2678, 0.778], ["O", 0.1539, 0.3708, 0.6471], ["O", 0.7118, 0.945, 0.8057], ["O", 0.329, 0.1968, 0.9612], ["O", 0.8064, 0.1856, 0.9589], ["Si", 0.5301, 0.7681, 0.7242], ["O", 0.6439, 0.5238, 0.8529], ["O", 0.6896, 0.875, 0.7139], ["N", 0.9471, 0.6812, 0.7661], ["Ta", 0.5707, 0.978, 0.7846], ["Ta", 0.8246, 0.47, 0.674], ["N", 0.5723, 0.7546, 0.9107], ["Si", 0.6324, 0.381, 0.8396], ["O", 0.7915, 0.3675, 0.7528], ["N", 0.2074, 0.8561, 0.654], ["N", 0.9735, 0.1641, 0.6978], ["O", 0.9744, 0.202, 0.8028], ["Ta", 0.3782, 0.8618, 0.6726], ["N", 0.3377, 0.2407, 0.9094], ["Ta", 0.9908, 0.5449, 0.7517], ["O", 0.1964, 0.9722, 0.876], ["Ta", 0.832, 0.6803, 0.7295], ["O", 0.8046, 0.3411, 0.9078], ["N", 0.5269, 0.0107, 0.6503], ["N", 0.9618, 0.4774, 0.6508], ["O", 0.1279, 0.4479, 0.6948], ["O", 0.8715, 0.8204, 0.8143], ["Si", 0.0161, 0.8232, 0.95], ["O", 0.0995, 0.0476, 0.8058], ["O", 0.6743, 0.8591, 0.9607], ["O", 0.0556, 0.1367, 0.901], ["Si", 0.9279, 0.1176, 0.8801], ["O", 0.6536, 0.3353, 0.6463], ["Ta", 0.9393, 0.4364, 0.8722], ["O", 0.353, 0.1605, 0.6491], ["O", 0.1894, 0.6374, 0.7556], ["O", 0.8583, 0.7167, 0.9614], ["N", 0.4892, 0.8208, 0.7562], ["O", 0.5161, 0.1209, 0.9077], ["Ta", 0.1417, 0.3155, 0.7258], ["O", 0.4846, 0.489, 0.9623], ["O", 0.9684, 0.6366, 0.8657], ["N", 0.7728, 0.2734, 0.6873], ["Ta", 0.6873, 0.2108, 0.9337], ["O", 0.8924, 0.8181, 0.6941], ["N", 0.0482, 0.7607, 0.9188], ["Ta", 0.6004, 0.6332, 0.877], ["O", 0.7007, 0.19, 0.7939], ["O", 0.0991, 0.4977, 0.8484], ["Si", 0.7846, 0.888, 0.8271], ["O", 0.3274, 0.8068, 0.9128], ["O", 0.8116, 0.6317, 0.6502], ["Ta", 0.5764, 0.1816, 0.6761], ["O", 0.0023, 0.3586, 0.7423], ["N", 0.4139, 0.721, 0.6958], ["O", 0.7923, 0.0284, 0.9018], ["N", 0.8338, 0.7872, 0.8956], ["O", 0.7733, 0.3793, 0.8503], ["N", 0.4261, 0.2774, 0.7483], ["Ta", 0.1974, 0.0174, 0.6685], ["N", 0.6013, 0.3694, 0.8046], ["O", 0.4088, 0.5513, 0.8704], ["N", 0.1969, 0.9509, 0.7617]]}, "definitions": "The barrier for holes is the channel's valence edge less the insulator's, and that for electrons is the insulator's conduction edge less the channel's. By our own rule, the glass's valence edge passes over one filled level for every 20 anions, which in oxides usually puts it 0.2 to 0.7 eV under the highest, and with nitrogen can put it further. Its conduction edge passes over up to as many empty levels that are spread over fewer than ten atoms.", "run_times": ["r²SCAN and HSE06 on the channel's crystal (4 atoms): 11 s on 16 vCPUs (Intel Xeon).", "melt, quench and vibrations of the glass with PET-MAD, 6 runs (108 atoms): 2,252 to 3,412 s each on 4 vCPUs (AMD EPYC).", "r²SCAN relaxation of the glass in the DFT code, 6 runs (108 atoms): 176 to 829 s each on 16 vCPUs (AMD EPYC, Intel Xeon).", "levels of the glass in the DFT code, once with HSE06 and twice with dielectric-dependent PBE0, 6 runs (108 atoms): 204 to 554 s each on 16 vCPUs (AMD EPYC, Intel Xeon).", "melt and quench of the insulator on the channel with PET-MAD, 10 runs (284 atoms): 505 to 2,742 s each on 16 vCPUs (AMD EPYC, Intel Xeon).", "r²SCAN relaxation of the stack in the DFT code, 10 runs (374 atoms): 469 to 1,177 s each on 16 vCPUs (Intel Xeon)."]}